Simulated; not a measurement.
{"formula": "Si3N4", "space_group": "Fd-3m", "property": "formation and cohesive energy", "units": {"formation energy": "eV per atom", "cohesive energy": "eV per atom"}, "notes": ["These energies are for 0 K, without zero-point motion, and without spin–orbit coupling unless their method names it.", "The starting structure is a calculated one from the Open Quantum Materials Database, with 14 atoms in the primitive cell.", "A method without structure_from relaxed the crystal itself. Its time sums all of its runs on this crystal, with any search of magnetic orders. A method with structure_from starts from that ground state, whose runs its time leaves out, and so does one with relaxed_again_from, which then relaxes the crystal by its own method. Runs on elements and free atoms, which many crystals share, are mostly left out too. Machines differ, so like runs' times can differ severalfold. K-points are counted before symmetry."], "calculated": {"the local density approximation": [{"method": "LDA", "program": "our DFT code", "notes": ["Its PAW files were made for PBE, and in tests two programs' LDA formation energies typically differed by 0.01 eV per atom, and by 0.02 in oxides."], "values": {"formation energy": -1.374}, "vCPU_hours": 0.029, "longest_run": "Our DFT code, LDA single point with band energies (14 atoms, 5×5×5 k-mesh, bands at 16 k-points): 7 s on 4 vCPUs (AMD EPYC)"}], "GGAs": [{"method": "AM05", "program": "VASP 6.6.1", "notes": ["H₂ and N₂ may have been run in smaller boxes in this functional, which moves their energies by about 4 and 3 meV per atom."], "values": {"formation energy": -1.065}}, {"method": "BLYP", "program": "our DFT code", "values": {"formation energy": -0.712}, "vCPU_hours": 0.023, "longest_run": "Our DFT code, BLYP relaxation (14 atoms, 5×5×5 k-mesh, 6 steps): 7 s on 4 vCPUs (AMD EPYC)"}, {"method": "PBE", "program": "VASP 6.6.1", "values": {"formation energy": -0.916}}, {"method": "PBE", "program": "our DFT code", "values": {"formation energy": -0.916}, "vCPU_hours": 0.023, "longest_run": "Our DFT code, PBE single point (14 atoms, 7×7×7 k-mesh): 6 s on 4 vCPUs (AMD EPYC)"}, {"method": "PBEsol", "program": "our DFT code", "values": {"formation energy": -1.141}, "vCPU_hours": 0.023, "longest_run": "Our DFT code, PBEsol relaxation (14 atoms, 5×5×5 k-mesh, 7 steps): 5 s on 4 vCPUs (AMD EPYC)"}, {"method": "PBEsol", "program": "VASP 6.6.1", "values": {"formation energy": -1.147}}, {"method": "revPBE", "program": "our DFT code", "values": {"formation energy": -0.747}, "vCPU_hours": 0.027, "longest_run": "Our DFT code, revPBE relaxation (14 atoms, 5×5×5 k-mesh, 5 steps): 7 s on 4 vCPUs (AMD EPYC)"}, {"method": "RPBE", "program": "our DFT code", "values": {"formation energy": -0.717}, "vCPU_hours": 0.029, "longest_run": "Our DFT code, RPBE relaxation (14 atoms, 5×5×5 k-mesh, 5 steps): 10 s on 4 vCPUs (AMD EPYC)"}], "GGAs with dispersion forces": [{"method": "BEEF-vdW", "program": "VASP 6.6.1", "values": {"formation energy": -0.869}}, {"method": "optB86b-vdW", "program": "VASP 6.6.1", "values": {"formation energy": -1.117}}, {"method": "optB88-vdW", "program": "VASP 6.6.1", "values": {"formation energy": -1.063}}, {"method": "PBE+D3", "program": "our DFT code", "values": {"formation energy": -1.1}, "vCPU_hours": 0.023, "longest_run": "Our DFT code, PBE+D3 single point (14 atoms, 7×7×7 k-mesh): 6 s on 4 vCPUs (AMD EPYC)"}, {"method": "rev-vdW-DF2", "program": "VASP 6.6.1", "values": {"formation energy": -1.093}}, {"method": "revPBE+D3", "program": "our DFT code", "values": {"formation energy": -1.117}, "vCPU_hours": 0.028, "longest_run": "Our DFT code, revPBE+D3 single point with band energies (14 atoms, 5×5×5 k-mesh, bands at 33 k-points): 7 s on 4 vCPUs (AMD EPYC)"}, {"method": "rVV10", "program": "VASP 6.6.1", "values": {"formation energy": -0.914}}, {"method": "vdW-DF-cx", "program": "VASP 6.6.1", "values": {"formation energy": -1.149}}, {"method": "vdW-DF2", "program": "VASP 6.6.1", "values": {"formation energy": -0.704}}, {"method": "vdW-DF3-opt2", "program": "VASP 6.6.1", "values": {"formation energy": -1.134}}], "meta-GGAs": [{"method": "LAK", "program": "VASP 6.6.1", "values": {"formation energy": -0.979}}, {"method": "MS2", "program": "VASP 6.6.1", "values": {"formation energy": -1.025}}, {"method": "OFR2", "program": "VASP 6.6.1", "notes": ["In our tests this functional took one or more elements, which it isn't run on, to energies that seem too low by over 0.1 eV per atom. A compound could do the same."], "values": {"formation energy": -1.032}}, {"method": "revTPSS", "program": "VASP 6.6.1", "notes": ["In our tests this functional took one or more elements, which it isn't run on, to energies that seem too low by over 0.1 eV per atom. A compound could do the same."], "values": {"formation energy": -1.079}}, {"method": "r²SCAN", "program": "our DFT code", "values": {"formation energy": -1.122, "cohesive energy": 5.86}, "vCPU_hours": 0.02, "longest_run": "Our DFT code, r²SCAN single point (14 atoms, 5×5×5 k-mesh, spin-polarised): 4 s on 4 vCPUs (Intel Xeon 6975P-C)"}, {"method": "r²SCAN", "program": "VASP 6.6.1", "values": {"formation energy": -1.111, "cohesive energy": 5.84}}, {"method": "r²SCAN", "program": "ABINIT 10.8.3", "notes": ["With this program's PAW files, the formation energies of some oxides, nitrides and fluorides lay 0.04 to 0.07 eV per atom from another program's in tests."], "values": {"formation energy": -1.124}}, {"method": "r²SCAN+D3", "program": "our DFT code", "values": {"formation energy": -1.211}, "vCPU_hours": 0.022, "longest_run": "Our DFT code, r²SCAN+D3 relaxation (14 atoms, 5×5×5 k-mesh, 5 steps): 4 s on 4 vCPUs (AMD EPYC)"}, {"method": "r²SCAN+D4", "program": "our DFT code", "values": {"formation energy": -1.206}, "vCPU_hours": 0.03, "longest_run": "Our DFT code, r²SCAN+D4 single point with band energies (14 atoms, 5×5×5 k-mesh, bands at 33 k-points): 10 s on 4 vCPUs (AMD EPYC)"}, {"method": "r²SCAN+rVV10", "program": "our DFT code", "values": {"formation energy": -1.207, "cohesive energy": 6.01}, "vCPU_hours": 0.031, "longest_run": "Our DFT code, r²SCAN+rVV10 single point with band energies (14 atoms, 5×5×5 k-mesh, bands at 33 k-points): 9 s on 4 vCPUs (AMD EPYC)"}, {"method": "r²SCAN-L", "program": "VASP 6.6.1", "notes": ["In our tests this functional took one or more elements, which it isn't run on, to energies that seem too low by over 0.1 eV per atom. A compound could do the same."], "values": {"formation energy": -0.962}}, {"method": "SCAN", "program": "VASP 6.6.1", "values": {"formation energy": -1.136}}], "hybrid functionals": [{"method": "B3LYP", "program": "our DFT code", "values": {"formation energy": -0.866}, "vCPU_hours": 0.13, "longest_run": "Our DFT code, B3LYP relaxation (14 atoms, 3×3×3 k-mesh, 5 steps): 14 s on 16 vCPUs (AMD EPYC)"}, {"method": "HSE06", "program": "our DFT code", "values": {"formation energy": -1.048}, "vCPU_hours": 0.15, "longest_run": "Our DFT code, HSE06 relaxation (14 atoms, 3×3×3 k-mesh, 5 steps): 18 s on 16 vCPUs (Intel Xeon)"}, {"method": "HSE06", "program": "VASP 6.6.1", "values": {"formation energy": -1.049}}, {"method": "HSE06+D3", "program": "our DFT code", "values": {"formation energy": -1.231}, "vCPU_hours": 0.14, "longest_run": "Our DFT code, HSE06+D3 relaxation (14 atoms, 3×3×3 k-mesh, 5 steps): 13 s on 16 vCPUs (AMD EPYC)"}, {"method": "HSEsol", "program": "our DFT code", "values": {"formation energy": -1.208}, "vCPU_hours": 0.2, "longest_run": "Our DFT code, HSEsol relaxation (14 atoms, 3×3×3 k-mesh, 4 steps): 23 s on 16 vCPUs (AMD EPYC)"}, {"method": "PBE0", "program": "our DFT code", "values": {"formation energy": -1.049}, "vCPU_hours": 0.14, "longest_run": "Our DFT code, PBE0 relaxation (14 atoms, 3×3×3 k-mesh, 4 steps): 17 s on 16 vCPUs (AMD EPYC)"}, {"method": "r²SCAN0", "program": "our DFT code", "values": {"formation energy": -1.188}, "vCPU_hours": 0.15, "longest_run": "Our DFT code, r²SCAN0 relaxation (14 atoms, 3×3×3 k-mesh, 5 steps): 18 s on 16 vCPUs (AMD EPYC)"}, {"method": "r²SCANh", "program": "our DFT code", "values": {"formation energy": -1.148}, "vCPU_hours": 0.15, "longest_run": "Our DFT code, r²SCANh relaxation (14 atoms, 3×3×3 k-mesh, 5 steps): 18 s on 16 vCPUs (Intel Xeon)"}]}}